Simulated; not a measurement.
{"formula": "ZrZn4", "space_group": "Fm-3m", "property": "relaxed structure and formation energy", "method": {"name": "r²SCAN", "program": "dft", "known_error": "On alloys and other crystals with few anions or none in our tests, it missed measured formation enthalpies by 0.05 eV per atom and volumes by 1.5% on average. Its competing phases and elements may have used any of our builds. Put on one zero, their energies agreed within 0.13 meV per atom in nine of ten, but about one magnetic run in fifty ended in another state."}, "notes": ["A learned potential took the relaxation's first steps, and DFT finished it. No distortion of lower symmetry was looked for, except any that an order of spins or orbitals brings, so the crystal may be unstable against one.", "The hull is built from a list of measured and predicted phases of these elements, in the same method. Most of those were relaxed by a learned potential and then loosely by DFT, which in a few left the potential's cell as it was.", "In our tests the cohesive energies of 22 transition metals missed by 0.4 eV per atom on average, and a compound carries its elements' errors in proportion.", "The states at the Fermi level are averaged over about 0.1 eV.", "A label such as Zn1 counts that element's sites, in the structure's order.", "The formation energy is relative to ω-Zr (lower in r²SCAN than its usual form) and hcp Zn."], "values": {"formation_energy_eV_per_atom": -0.284, "energy_above_hull_meV_per_atom": 0, "cohesive_energy_eV_per_atom": 2.6, "band_gap_eV": 0.0, "states_at_fermi_level_per_eV_per_atom": 0.23, "unenhanced_sommerfeld_coefficient_mJ_per_K2_per_mol_of_atoms": 0.55, "density_g_per_cm3": 7.54, "volume_Å3_per_atom": 15.54, "magnetic_order": "none", "dimensions_of_bonding": 3, "is_polar": false, "nearest_neighbours_Å": {"Zn–Zn": 2.52, "Zr–Zn": 2.72}, "neighbours": {"Zr": "13 Zn at 2.72 to 3.10 Å", "Zn1": "6 Zr at 2.72 Å [octahedron]", "Zn2": "8 Zn at 2.73 Å [cube]", "Zn3": "8 Zn (4 at 2.52 and 4 at 2.65 Å) and 4 Zr at 3.10 Å", "Zn4": "9 Zn (3 at 2.52, 3 at 2.69 and 3 at 3.20 Å) and 3 Zr at 2.86 Å", "Zn5": "10 Zn (7 at 2.65 to 2.73 and 3 at 3.15 Å) and 3 Zr at 2.90 Å"}, "shortest_distances_of_other_pairs_Å": {"Zr–Zr": 3.84}, "lowest_mixture_of_other_formulas": [{"formula": "ZrZn3", "space_group": "P6_3/mmc", "share_of_atoms": 0.633, "formation_energy_eV_per_atom": -0.322, "structure_is_from": "the Materials Project"}, {"formula": "Zr5Zn39", "space_group": "C2/m", "share_of_atoms": 0.367, "formation_energy_eV_per_atom": -0.203, "structure_is_from": "the Materials Project"}], "energy_above_that_mixture_meV_per_atom": -6}, "structure": {"cell": {"a": 12.309}, "sites": [["Zr", "24e", 0.2206, 0, 0], ["Zn", "4a", 0, 0, 0], ["Zn", "4b", 0.5, 0.5, 0.5], ["Zn", "24d", 0, 0.25, 0.25], ["Zn", "32f", 0.158, 0.158, 0.158], ["Zn", "32f", 0.3721, 0.3721, 0.3721]], "relaxed_in": "r²SCAN", "before_relaxation": {"source": "a guess, made by putting other elements into another crystal's structure, and relaxing or resizing it with learned potentials", "space_group": "Fm-3m", "cell": {"a": 12.311}, "sites": [["Zr", "24e", 0.2217, 0, 0], ["Zn", "4a", 0, 0, 0], ["Zn", "4b", 0.5, 0.5, 0.5], ["Zn", "24d", 0, 0.25, 0.25], ["Zn", "32f", 0.157, 0.157, 0.157], ["Zn", "32f", 0.3728, 0.3728, 0.3728]]}}, "notes_on_the_results": {"notes": ["Learned potentials relaxed some other structures of this formula and put them higher, and DFT didn't calculate them, so one may still be lower. The nearest is in space group Imma, and is estimated to lie about 35 meV per atom higher.", "The relaxed crystal is itself among the listed phases, one built by analogy with a form of Zr₆Zn₂₃Ge.", "No lower state came from starting with parallel or opposed spins."]}, "run_times": {"relaxation_and_ground_state": ["The learned potential PET-MAD, first guess at the structure, which DFT may not use (30 atoms): 12 s on 4 vCPUs (Intel Xeon).", "r²SCAN single point, 5 runs (30 atoms): from 23 s (4×4×4 k-mesh, light settings) to 36 s (4×4×4 k-mesh, spin-polarised, light settings) on 4 vCPUs (Intel Xeon), summing to 2.4 min.", "r²SCAN single point, 6 runs: from 7 s (30 atoms, 6×6×6 k-mesh) to 50 s (60 atoms, 32 k-points, spin-polarised, light settings) on 16 vCPUs, summing to 2.9 min.", "r²SCAN relaxation (30 atoms, 5×5×5 k-mesh, 4 steps): 13 s on 16 vCPUs (Intel Xeon).", "r²SCAN single point with band energies (30 atoms, 5×5×5 k-mesh, bands at 29 k-points): 8 s on 16 vCPUs (AMD EPYC).", "Together these used 62 vCPU-minutes."]}}